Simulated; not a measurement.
{"formula": "NbFeAs", "space_group": "F-43m", "property": "Bader charges", "method": {"name": "r²SCAN, with Bader's analysis of the density", "program": "our DFT code", "known_error": "In our tests on over 100 crystals, our DFT code's and VASP's mean charges of an element differed by 0.01 e in the median, and by about 0.3 e at most, in perchlorates, where our DFT code's match a calculation with all the electrons."}, "notes": ["A Bader charge is not an oxidation state: in a salt it's usually smaller, and in an alloy it also counts how the atoms share the space.", "Our own script averages the atoms' charges, and gives any maximum of the density on a bond between two like atoms of a non-metal or metalloid to those atoms.", "The remaining notes are on the crystal's structure and ground state.", "r²SCAN puts the magnetic metals Cr, Fe and Co too low in energy beside many of their compounds, so one that has been made can seem unstable, most of all where that element is among its competing phases."], "values": {"mean_charges_e": {"Nb": 1.21, "Fe": -0.43, "As": -0.78}, "mean_basin_volumes_Å3": {"Nb": 14.0, "Fe": 12.4, "As": 19.0}}, "structure": {"cell": {"a": 5.663}, "sites": [["Nb", "4a", 0, 0, 0], ["Fe", "4c", 0.25, 0.25, 0.25], ["As", "4b", 0.5, 0.5, 0.5]], "relaxed_in": "r²SCAN", "starting_structure": "a calculated one from the Alexandria database"}, "ground_state": {"method": "r²SCAN", "program": "our DFT code", "energy_above_hull_meV_per_atom": 79, "magnetic_order": "none"}, "notes_on_the_results": {"notes": ["The remaining notes are on the crystal's structure and ground state.", "At its size, the gap in r²SCAN is typically 20 to 40% too narrow, by our tests, and can be under half the real one."]}, "run_times": {"this_property": ["Our DFT code, r²SCAN single point with Bader charges (3 atoms, 9×9×9 k-mesh): 6 s on 4 vCPUs (AMD EPYC)."]}}